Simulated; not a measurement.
{"formula": "BaCd2P2", "space_group": "P-3m1", "property": "band gap under pressure", "method": {"name": "r²SCAN+rVV10, from cells of slightly less and more volume with the shape and atoms relaxed, at 0 K", "program": "dft", "known_error": "In our tests of r²SCAN on nine mostly stiff crystals without moments, the gap's dE/d ln V was on average 1.0 eV from the measured one and its dE/dP 7 meV per GPa, though a soft crystal's error per GPa can be many times that."}, "notes": ["The remaining notes are on the crystal's structure and ground state.", "The gap in r²SCAN+rVV10 is typically 20 to 30% too narrow, by our tests."], "structure": {"cell": {"a": 4.401, "c": 7.554}, "sites": [["Ba", "1a", 0, 0, 0], ["Cd", "2d", "1/3", "2/3", 0.3696], ["P", "2d", "1/3", "2/3", 0.7335]], "relaxed_in": "r²SCAN+rVV10", "starting_structure": "a calculated one from the Materials Project"}, "values": {"gap_slope_with_pressure_meV_per_GPa": 39.6, "gap_slope_with_log_volume_eV": -2.33, "least_direct_gap_slope_with_log_volume_eV": -3.64, "hydrostatic_bulk_modulus_GPa": 58.7}, "ground_state": {"method": "r²SCAN+rVV10", "program": "dft", "energy_above_hull_meV_per_atom": 0, "band_gap_eV": 1.14, "magnetic_order": "none"}, "notes_on_the_results": {"notes": ["With 2% less and more volume (steps of 0.02 in ln V), and the shape and atoms relaxed, the pressure changes by +1.23 and −1.12 GPa, which is a bulk modulus of 58.7 GPa. Each 1% of volume changes a by 0.32% and c by 0.36%.", "The r²SCAN+rVV10 gap changes by +48 meV when squeezed and by −45 meV when stretched, so dE/d ln V is −2.33 eV and dE/dP is 39.6 meV per GPa.", "The least direct gap changes by +73 meV when squeezed and by −72 meV when stretched, so its dE/d ln V is −3.64 eV and its dE/dP is 62.0 meV per GPa."]}, "run_times": {"this_property": ["r²SCAN+rVV10 relaxation in a fixed cell, 4 runs (5 atoms, 375 k-points): from 6 s (1 step) to 8 s (3 steps) on 16 vCPUs (AMD EPYC), summing to 29 s.", "r²SCAN+rVV10 relaxation in a fixed cell (5 atoms, 375 k-points, 1 step): 9 s on 4 vCPUs (AMD EPYC).", "r²SCAN+rVV10 single point with band energies, 3 runs (5 atoms, bands at 47 k-points): from 8 s (75 k-points) to 10 s (81 k-points) on 4 vCPUs (AMD EPYC), summing to 27 s.", "Together these used 10 vCPU-minutes."]}}